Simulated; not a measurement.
{"material": "HfGa₃ on Si(110)", "family": "metallic compounds on silicon and germanium", "design": {"semiconductor": "Si", "face": "(110)", "contact": "HfGa3"}, "name": "HfGa₃ on Si(110)", "semiconductor": "Si", "semiconductor_face": "(110)", "contact": "HfGa3", "contact_structure": "relaxed from COD 1522705", "contact_space_group": "I4/mmm", "spin": "none, so any magnetic order is left out", "terminating_element": null, "segregated_element": null, "method": "Periodic cells of alternating semiconductor and contact, each with two interfaces and its own orientation of the contact, which takes the strain. The learned potential PET-MAD chose each cell's endings and arrangement. Our DFT code then relaxed all but the semiconductor's middle in r²SCAN (PAW, 480 eV). A barrier joins r²SCAN's Fermi level to the bulk's HSE06 band edges through the electrostatic potential in that middle, with spin–orbit coupling in the valence edge. It and the interface energy are means of the cell's two interfaces. The interface energy is against the bulk semiconductor and the strained contact, whose strain energy is the learned potential's, at the chemical potentials given, which are in the middle of any range that is left free, and against the pure element for any added atoms. That with no reservoir has each cell at the potentials that favour it least, of those that the two crystals allow. A relaxation has settled once its forces are under 0.12 eV/Å and the next step promises under 0.03 eV, or once they are under 0.35 eV/Å and two steps have gained under 0.03 eV.", "check_against_measurements": {"summary": "This method failed its comparison with measurements on such contacts. Against published barriers of 12 compound contacts on Si and Ge, half of them sputtered nitrides and most with one reading, it was 0.30 eV off (root mean square). The difference between two contacts was 0.36 eV off, which is worse than the 0.26 eV of predicting none, and had the right sign in only 7 of 18 pairs that differ by 0.2 eV or more. Three of the nitrides, including the worst miss, had an amorphous layer at the interface, which the calculation lacks, but it fails without them too. SiGe and interface energies are unchecked. So these values are this method's, and aren't known to be a real contact's.", "properties": {}}, "notes": ["every interface is clean and at 0 K; the search lets the outer 3 to 4 Å of each crystal mix, which for a reactive metal can take up most or all of the contact, as that may be only 11 Å thick", "the search is short and can miss the lowest arrangement, and the barriers have no image lowering or band bending", "the k-mesh is shifted to leave out the zone's centre, so states at a band's very edge aren't sampled; a negative barrier means that the Fermi level lies in the band, and its size is rough", "VASP supplied the band edges' small steps from the k-mesh to the true extrema, and the spin–orbit shift"], "caution": "Some of these results are doubtful; see the notes after them.", "electron_barrier_eV": 0.41, "hole_barrier_eV": 0.71, "hse06_band_gap_eV": 1.12, "interface_energy_J_per_m2": 1.01, "interface_energy_with_no_reservoir_J_per_m2": 1.21, "values_are": "means over the cells", "cells_without_a_result": 0, "barrier_standard_error_eV": 0.1, "barrier_standard_error_is": "from these cells' scatter", "chemical_potentials_against_the_elements_eV": {"Si": 0.0, "Hf": -0.82, "Ga": -0.28}, "cells": [{"contact_face": "(112)", "contact_strains_percent": [-0.3, -2.7], "area_angstrom2": 83.7, "formula": "Ga54Hf18Si104", "electron_barrier_eV": 0.43, "hole_barrier_eV": 0.69, "interface_energy_J_per_m2": 0.99, "k_mesh": [6, 2, 1], "largest_force_eV_per_angstrom": 0.098, "relaxation_settled": true, "thickest_mixed_layer_angstrom": 0.0, "contact_atoms": 72, "contact_atoms_over_3.6_angstrom_from_the_semiconductors": 48, "structure_from_the_learned_potential": {"lattice_angstrom": [[0.0, 5.44, 0.0], [-15.386, 0.0, 0.0], [-7.229, -2.741, 39.397]], "species": ["Ga", "Ga", "Ga", "Ga", "Ga", "Ga", "Ga", "Ga", "Ga", "Hf", "Hf", "Hf", "Ga", "Ga", "Ga", "Ga", "Hf", "Ga", "Hf", "Ga", "Hf", "Ga", "Ga", "Ga", "Si", "Si", "Si", "Si", "Si", "Si", "Si", "Si", "Si", "Si", "Si", "Si", "Si", "Si", "Si", "Si", "Si", "Si", "Si", "Si", "Si", "Si", "Si", "Si", "Si", "Si", "Si", "Si", "Si", "Si", "Si", "Si", "Si", "Si", "Si", "Si", "Si", "Si", "Si", "Si", "Si", "Si", "Si", "Si", "Si", "Si", "Si", "Si", "Si", "Si", "Si", "Si", "Si", "Si", "Si", "Si", "Si", "Si", "Si", "Si", "Si", "Si", "Si", "Si", "Si", "Si", "Si", "Si", "Si", "Si", "Si", "Si", "Si", "Si", "Si", "Si", "Si", "Si", "Si", "Si", "Si", "Si", "Si", "Si", "Si", "Si", "Si", "Si", "Si", "Si", "Si", "Si", "Si", "Si", "Si", "Si", "Si", "Si", "Si", "Si", "Si", "Si", "Si", "Si", "Ga", "Ga", "Ga", "Hf", "Ga", "Hf", "Ga", "Ga", "Hf", "Ga", "Ga", "Ga", "Hf", "Hf", "Hf", "Ga", "Ga", "Ga", "Ga", "Ga", "Ga", "Ga", "Ga", "Ga", "Ga", "Ga", "Ga", "Ga", "Ga", "Ga", "Ga", "Ga", "Ga", "Hf", "Hf", "Hf", "Ga", "Ga", "Ga", "Ga", "Ga", "Ga", "Ga", "Ga", "Ga", "Hf", "Hf", "Hf"], "cartesian_positions_angstrom": [[-11.023, 4.694, -16.317], [-8.391, 3.292, -16.276], [-10.988, 1.951, -16.281], [-3.309, 3.407, -16.132], [-13.601, 3.288, -16.165], [-0.737, 1.964, -16.171], [-5.868, 4.728, -16.185], [-5.856, 1.975, -16.158], [-0.721, 4.728, -16.144], [-8.39, 0.583, -16.164], [-13.507, 0.573, -16.081], [-3.27, 0.683, -16.036], [-9.672, 4.602, -14.165], [-4.573, 2.065, -13.847], [-9.662, 1.814, -13.938], [-14.732, 1.974, -13.843], [-12.132, 3.229, -13.927], [-14.74, 4.712, -13.852], [-7.165, 3.235, -13.893], [-4.569, 4.788, -13.828], [-1.95, 3.493, -13.808], [-12.02, 0.514, -13.465], [-7.094, 0.517, -13.44], [-1.856, 0.778, -13.392], [-9.589, 2.818, -11.68], [-13.522, 2.638, -11.578], [-0.035, 4.038, -11.55], [-5.688, 2.722, -11.566], [-3.781, 4.112, -11.546], [-11.612, 4.162, -11.507], [-7.638, 4.217, -11.496], [-1.945, 2.606, -11.383], [-9.608, 1.42, -9.721], [-0.002, 5.419, -9.632], [-5.748, 1.37, -9.647], [-13.464, 1.337, -9.637], [-3.828, 5.446, -9.611], [-11.526, 0.04, -9.599], [-7.683, 0.064, -9.581], [-1.908, 1.32, -9.488], [-9.61, 2.725, -7.736], [-5.766, 2.726, -7.711], [-13.452, 2.714, -7.712], [-15.369, 4.075, -7.695], [-3.847, 4.082, -7.689], [-11.529, 4.082, -7.697], [-7.69, 4.088, -7.692], [-1.916, 2.741, -7.632], [-13.454, 1.362, -5.776], [-9.613, 1.368, -5.791], [-5.77, 1.365, -5.779], [-1.918, 1.35, -5.747], [-11.532, 0.002, -5.772], [-7.694, 0.005, -5.768], [-3.85, 0.004, -5.768], [0.011, 0.0, -5.773], [-11.539, 4.08, -3.846], [-7.693, 4.08, -3.846], [-3.846, 4.08, -3.846], [0.0, 4.08, -3.846], [-9.616, 2.72, -3.846], [-5.77, 2.72, -3.846], [-1.923, 2.72, -3.846], [-13.462, 2.72, -3.846], [-9.616, 1.36, -1.923], [-5.77, 1.36, -1.923], [-1.923, 1.36, -1.923], [-13.462, 1.36, -1.923], [-7.693, 0.0, -1.923], [-3.846, 0.0, -1.923], [0.0, 0.0, -1.923], [-11.539, 0.0, -1.923], [-7.693, 4.08, 0.0], [-3.846, 4.08, 0.0], [0.0, 4.08, 0.0], [-11.539, 4.08, 0.0], [-5.77, 2.72, 0.0], [-1.923, 2.72, 0.0], [-13.462, 2.72, 0.0], [-9.616, 2.72, 0.0], [-5.77, 1.36, 1.923], [-1.923, 1.36, 1.923], [-13.462, 1.36, 1.923], [-9.616, 1.36, 1.923], [-3.846, 0.0, 1.923], [0.0, 0.0, 1.923], [-11.539, 0.0, 1.923], [-7.693, 0.0, 1.923], [-3.846, 4.08, 3.846], [0.0, 4.08, 3.846], [-11.539, 4.08, 3.846], [-7.693, 4.08, 3.846], [-1.923, 2.72, 3.846], [-13.462, 2.72, 3.846], [-9.616, 2.72, 3.846], [-5.77, 2.72, 3.846], [-1.92, 1.36, 5.777], [-13.465, 1.363, 5.79], [-9.625, 1.357, 5.774], [-5.774, 1.344, 5.745], [0.001, -0.001, 5.771], [-11.547, -0.004, 5.775], [-7.705, -0.004, 5.774], [-3.843, -0.001, 5.77], [-5.778, 2.73, 7.631], [-15.386, 4.077, 7.693], [-11.55, 4.07, 7.696], [-3.844, 4.069, 7.687], [-7.709, 4.064, 7.693], [-1.926, 2.715, 7.712], [-9.627, 2.704, 7.711], [-13.469, 2.712, 7.74], [-5.787, 1.303, 9.484], [-15.397, 0.049, 9.584], [-11.556, 0.026, 9.599], [-3.866, 5.431, 9.607], [-9.616, 1.317, 9.628], [-1.945, 1.354, 9.645], [-7.692, 5.401, 9.633], [-13.472, 1.404, 9.726], [-5.747, 2.583, 11.384], [-0.057, 4.194, 11.498], [-11.456, 4.141, 11.505], [-3.916, 4.086, 11.536], [-7.656, 4.012, 11.547], [-2.005, 2.702, 11.565], [-9.56, 2.618, 11.568], [-13.485, 2.805, 11.687], [-5.818, 0.746, 13.375], [-0.589, 0.494, 13.434], [-11.035, 0.494, 13.445], [-5.749, 3.465, 13.813], [-3.121, 4.761, 13.817], [-0.532, 3.21, 13.897], [-8.35, 4.693, 13.842], [-8.353, 1.939, 13.824], [-10.955, 3.206, 13.931], [-3.129, 2.023, 13.832], [-13.418, 1.765, 13.923], [-13.409, 4.589, 14.148], [-4.426, 0.655, 16.038], [-9.574, 0.547, 16.082], [-14.693, 0.559, 16.166], [-6.966, 4.703, 16.127], [-1.83, 1.949, 16.147], [-1.814, 4.696, 16.171], [-6.948, 1.943, 16.155], [-4.324, 3.379, 16.1], [-9.426, 3.263, 16.135], [-12.085, 1.924, 16.267], [-14.626, 3.267, 16.247], [-12.052, 4.66, 16.301], [-13.284, 0.563, 18.557], [-3.059, 0.591, 18.474], [-8.16, 0.595, 18.499], [-10.695, 1.956, 18.548], [-0.472, 1.93, 18.511], [-5.603, 1.968, 18.465], [-10.699, 4.659, 18.557], [-0.467, 4.646, 18.515], [-5.597, 4.663, 18.475], [-8.15, 3.318, 18.521], [-13.275, 3.282, 18.576], [-3.037, 3.308, 18.488], [-11.803, 3.312, 20.894], [-1.588, 3.285, 20.818], [-6.7, 3.316, 20.865], [-9.311, 4.689, 20.913], [-14.441, 4.65, 20.869], [-4.219, 4.683, 20.828], [-9.317, 1.943, 20.906], [-14.449, 1.927, 20.872], [-4.216, 1.938, 20.826], [-6.773, 0.6, 20.875], [-11.885, 0.589, 20.907], [-1.647, 0.564, 20.822]]}, "structure_relaxed_in_r2scan": {"lattice_angstrom": [[0.0, 5.44, 0.0], [-15.386, 0.0, 0.0], [-7.267, -2.738, 39.395]], "species": ["Ga", "Ga", "Ga", "Ga", "Ga", "Ga", "Ga", "Ga", "Ga", "Hf", "Hf", "Hf", "Ga", "Ga", "Ga", "Ga", "Hf", "Ga", "Hf", "Ga", "Hf", "Ga", "Ga", "Ga", "Si", "Si", "Si", "Si", "Si", "Si", "Si", "Si", "Si", "Si", "Si", "Si", "Si", "Si", "Si", "Si", "Si", "Si", "Si", "Si", "Si", "Si", "Si", "Si", "Si", "Si", "Si", "Si", "Si", "Si", "Si", "Si", "Si", "Si", "Si", "Si", "Si", "Si", "Si", "Si", "Si", "Si", "Si", "Si", "Si", "Si", "Si", "Si", "Si", "Si", "Si", "Si", "Si", "Si", "Si", "Si", "Si", "Si", "Si", "Si", "Si", "Si", "Si", "Si", "Si", "Si", "Si", "Si", "Si", "Si", "Si", "Si", "Si", "Si", "Si", "Si", "Si", "Si", "Si", "Si", "Si", "Si", "Si", "Si", "Si", "Si", "Si", "Si", "Si", "Si", "Si", "Si", "Si", "Si", "Si", "Si", "Si", "Si", "Si", "Si", "Si", "Si", "Si", "Si", "Ga", "Ga", "Ga", "Hf", "Ga", "Hf", "Ga", "Ga", "Hf", "Ga", "Ga", "Ga", "Hf", "Hf", "Hf", "Ga", "Ga", "Ga", "Ga", "Ga", "Ga", "Ga", "Ga", "Ga", "Ga", "Ga", "Ga", "Ga", "Ga", "Ga", "Ga", "Ga", "Ga", "Hf", "Hf", "Hf", "Ga", "Ga", "Ga", "Ga", "Ga", "Ga", "Ga", "Ga", "Ga", "Hf", "Hf", "Hf"], "cartesian_positions_angstrom": [[-11.0, 4.686, -16.326], [-8.38, 3.277, -16.293], [-10.954, 1.936, -16.274], [-3.297, 3.419, -16.137], [-13.56, 3.278, -16.168], [-0.722, 1.978, -16.216], [-5.857, 4.683, -16.247], [-5.844, 1.944, -16.184], [-0.7, 4.732, -16.151], [-8.352, 0.566, -16.155], [-13.48, 0.564, -16.056], [-3.232, 0.689, -16.023], [-9.642, 4.602, -14.177], [-4.555, 2.067, -13.892], [-9.638, 1.803, -13.961], [-14.72, 1.964, -13.862], [-12.086, 3.186, -13.874], [-14.707, 4.699, -13.855], [-7.131, 3.207, -13.904], [-4.59, 4.792, -13.859], [-1.946, 3.545, -13.765], [-12.019, 0.473, -13.422], [-7.085, 0.479, -13.456], [-1.857, 0.827, -13.382], [-9.624, 2.83, -11.687], [-13.538, 2.615, -11.563], [-0.036, 4.012, -11.534], [-5.715, 2.759, -11.549], [-3.784, 4.106, -11.549], [-11.666, 4.144, -11.462], [-7.679, 4.216, -11.508], [-1.957, 2.597, -11.37], [-9.633, 1.417, -9.728], [-0.021, 5.408, -9.63], [-5.757, 1.375, -9.652], [-13.484, 1.326, -9.621], [-3.835, 5.445, -9.62], [-11.543, 0.036, -9.576], [-7.698, 0.072, -9.593], [-1.918, 1.318, -9.472], [-9.619, 2.721, -7.739], [-5.772, 2.729, -7.717], [-13.466, 2.711, -7.707], [-15.379, 4.077, -7.688], [-3.856, 4.09, -7.692], [-11.537, 4.075, -7.689], [-7.703, 4.09, -7.707], [-1.924, 2.747, -7.631], [-13.456, 1.364, -5.773], [-9.614, 1.366, -5.793], [-5.778, 1.371, -5.782], [-1.925, 1.351, -5.749], [-11.535, 0.001, -5.769], [-7.696, 0.0, -5.774], [-3.858, 0.006, -5.769], [0.008, 0.004, -5.77], [-11.539, 4.08, -3.846], [-7.693, 4.08, -3.846], [-3.846, 4.08, -3.846], [0.0, 4.08, -3.846], [-9.616, 2.72, -3.846], [-5.77, 2.72, -3.846], [-1.923, 2.72, -3.846], [-13.462, 2.72, -3.846], [-9.616, 1.36, -1.923], [-5.77, 1.36, -1.923], [-1.923, 1.36, -1.923], [-13.462, 1.36, -1.923], [-7.693, 0.0, -1.923], [-3.846, 0.0, -1.923], [0.0, 0.0, -1.923], [-11.539, 0.0, -1.923], [-7.693, 4.08, 0.0], [-3.846, 4.08, 0.0], [0.0, 4.08, 0.0], [-11.539, 4.08, 0.0], [-5.77, 2.72, 0.0], [-1.923, 2.72, 0.0], [-13.462, 2.72, 0.0], [-9.616, 2.72, 0.0], [-5.77, 1.36, 1.923], [-1.923, 1.36, 1.923], [-13.462, 1.36, 1.923], [-9.616, 1.36, 1.923], [-3.846, 0.0, 1.923], [0.0, 0.0, 1.923], [-11.539, 0.0, 1.923], [-7.693, 0.0, 1.923], [-3.846, 4.08, 3.846], [0.0, 4.08, 3.846], [-11.539, 4.08, 3.846], [-7.693, 4.08, 3.846], [-1.923, 2.72, 3.846], [-13.462, 2.72, 3.846], [-9.616, 2.72, 3.846], [-5.77, 2.72, 3.846], [-1.914, 1.367, 5.779], [-13.463, 1.362, 5.79], [-9.621, 1.361, 5.772], [-5.767, 1.347, 5.746], [0.005, -0.002, 5.773], [-11.542, -0.003, 5.77], [-7.7, 0.0, 5.77], [-3.835, 0.003, 5.769], [-5.767, 2.741, 7.628], [-15.374, 4.081, 7.703], [-11.54, 4.066, 7.687], [-3.835, 4.082, 7.689], [-7.699, 4.069, 7.686], [-1.919, 2.721, 7.714], [-9.611, 2.704, 7.706], [-13.458, 2.712, 7.738], [-5.773, 1.308, 9.465], [-15.379, 0.058, 9.589], [-11.533, 0.025, 9.576], [-3.855, 5.436, 9.615], [-9.593, 1.316, 9.619], [-1.933, 1.364, 9.647], [-7.67, 5.399, 9.628], [-13.444, 1.404, 9.724], [-5.728, 2.588, 11.361], [-0.011, 4.198, 11.498], [-11.411, 4.13, 11.46], [-3.902, 4.096, 11.544], [-7.649, 4.002, 11.531], [-1.976, 2.743, 11.545], [-9.532, 2.604, 11.56], [-13.451, 2.813, 11.683], [-5.813, 0.811, 13.368], [-0.588, 0.461, 13.45], [-11.039, 0.457, 13.415], [-5.729, 3.53, 13.757], [-3.082, 4.769, 13.853], [-0.541, 3.19, 13.893], [-8.356, 4.68, 13.851], [-8.335, 1.945, 13.857], [-10.97, 3.168, 13.868], [-3.12, 2.046, 13.88], [-13.419, 1.784, 13.954], [-13.418, 4.576, 14.17], [-4.439, 0.67, 16.013], [-9.578, 0.546, 16.048], [-14.705, 0.547, 16.144], [-6.973, 4.713, 16.142], [-1.829, 1.925, 16.171], [-1.816, 4.663, 16.238], [-6.951, 1.96, 16.206], [-4.382, 3.4, 16.131], [-9.503, 3.26, 16.163], [-12.104, 1.918, 16.265], [-14.685, 3.258, 16.286], [-12.057, 4.665, 16.316], [-13.297, 0.556, 18.528], [-3.094, 0.582, 18.453], [-8.192, 0.601, 18.483], [-10.693, 1.969, 18.56], [-0.462, 1.923, 18.543], [-5.596, 1.964, 18.486], [-10.692, 4.664, 18.565], [-0.459, 4.638, 18.534], [-5.597, 4.661, 18.501], [-8.146, 3.325, 18.53], [-13.257, 3.274, 18.582], [-3.037, 3.3, 18.512], [-11.843, 3.302, 20.933], [-1.637, 3.277, 20.855], [-6.743, 3.32, 20.903], [-9.338, 4.686, 20.899], [-14.472, 4.644, 20.841], [-4.241, 4.688, 20.824], [-9.337, 1.942, 20.882], [-14.473, 1.918, 20.849], [-4.241, 1.945, 20.819], [-6.788, 0.605, 20.854], [-11.897, 0.58, 20.872], [-1.676, 0.556, 20.801]]}}, {"contact_face": "(001)", "contact_strains_percent": [5.8, -0.3], "area_angstrom2": 62.8, "formula": "Ga40Hf19Si84", "electron_barrier_eV": 0.12, "hole_barrier_eV": 1.0, "interface_energy_J_per_m2": 0.83, "rough_electron_barriers_at_the_semiconductors_upper_and_lower_faces_from_the_field_in_its_middle_eV": [0.0, 0.24], "k_mesh": [6, 2, 1], "largest_force_eV_per_angstrom": 0.064, "relaxation_settled": true, "thickest_mixed_layer_angstrom": 0.0, "contact_atoms": 59, "contact_atoms_over_3.6_angstrom_from_the_semiconductors": 43, "structure_from_the_learned_potential": {"lattice_angstrom": [[0.0, 5.44, 0.0], [-11.539, 0.0, 0.0], [-1.778, 0.029, 42.966]], "species": ["Ga", "Ga", "Ga", "Ga", "Ga", "Ga", "Ga", "Ga", "Ga", "Ga", "Hf", "Ga", "Hf", "Hf", "Hf", "Ga", "Hf", "Si", "Si", "Si", "Si", "Si", "Si", "Si", "Si", "Si", "Si", "Si", "Si", "Si", "Si", "Si", "Si", "Si", "Si", "Si", "Si", "Si", "Si", "Si", "Si", "Si", "Si", "Si", "Si", "Si", "Si", "Si", "Si", "Si", "Si", "Si", "Si", "Si", "Si", "Si", "Si", "Si", "Si", "Si", "Si", "Si", "Si", "Si", "Si", "Si", "Si", "Si", "Si", "Si", "Si", "Si", "Si", "Si", "Si", "Si", "Si", "Si", "Si", "Si", "Si", "Si", "Si", "Si", "Si", "Si", "Si", "Si", "Si", "Si", "Si", "Si", "Si", "Si", "Si", "Si", "Si", "Si", "Si", "Si", "Si", "Hf", "Hf", "Hf", "Hf", "Hf", "Hf", "Ga", "Ga", "Ga", "Ga", "Ga", "Ga", "Ga", "Ga", "Ga", "Ga", "Ga", "Ga", "Hf", "Hf", "Hf", "Hf", "Ga", "Ga", "Ga", "Ga", "Ga", "Ga", "Ga", "Ga", "Ga", "Ga", "Ga", "Ga", "Hf", "Hf", "Hf", "Hf", "Ga", "Ga", "Ga", "Ga"], "cartesian_positions_angstrom": [[-10.858, 2.139, -18.251], [-5.361, 4.636, -17.929], [-2.642, 4.631, -17.957], [-11.01, 4.834, -17.996], [-2.696, 1.761, -17.961], [-8.22, 2.195, -17.947], [-5.414, 1.987, -17.814], [-8.244, 4.838, -17.924], [-0.949, 3.077, -16.537], [-10.223, 1.046, -15.939], [-3.697, 2.962, -15.653], [-4.514, 0.17, -15.47], [-9.575, 3.746, -15.647], [-1.475, 0.249, -15.52], [-7.257, 1.058, -15.561], [-6.618, 3.754, -15.356], [-0.471, 2.718, -13.88], [-5.383, 1.91, -13.726], [-11.012, 5.378, -13.607], [-2.941, 4.506, -13.587], [-9.248, 1.951, -13.611], [-8.469, 5.13, -13.585], [-2.899, 1.471, -13.504], [-5.774, 2.824, -11.6], [-11.49, 4.112, -11.559], [-7.736, 4.165, -11.544], [-1.972, 2.614, -11.51], [-3.8, 4.074, -11.453], [-9.581, 2.74, -11.431], [-5.767, 1.425, -9.672], [-3.842, 0.063, -9.614], [-7.665, 0.04, -9.612], [-0.002, 5.399, -9.592], [-9.621, 1.317, -9.591], [-1.883, 1.334, -9.566], [-5.763, 2.736, -7.708], [-3.848, 4.102, -7.704], [-7.683, 4.088, -7.702], [-9.604, 2.71, -7.688], [-1.924, 2.734, -7.679], [-11.526, 4.054, -7.669], [-1.925, 1.361, -5.766], [-9.605, 1.356, -5.764], [-5.766, 1.369, -5.781], [0.004, 0.007, -5.767], [-7.684, 0.0, -5.771], [-3.848, 0.004, -5.768], [0.0, 4.08, -3.846], [-7.693, 4.08, -3.846], [-3.846, 4.08, -3.846], [-9.616, 2.72, -3.846], [-5.77, 2.72, -3.846], [-1.923, 2.72, -3.846], [-9.616, 1.36, -1.923], [-5.77, 1.36, -1.923], [-1.923, 1.36, -1.923], [-7.693, 0.0, -1.923], [-3.846, 0.0, -1.923], [0.0, 0.0, -1.923], [-7.693, 4.08, 0.0], [-3.846, 4.08, 0.0], [0.0, 4.08, 0.0], [-5.77, 2.72, 0.0], [-1.923, 2.72, 0.0], [-9.616, 2.72, 0.0], [-5.77, 1.36, 1.923], [-1.923, 1.36, 1.923], [-9.616, 1.36, 1.923], [-3.846, 0.0, 1.923], [0.0, 0.0, 1.923], [-7.693, 0.0, 1.923], [-3.846, 4.08, 3.846], [0.0, 4.08, 3.846], [-7.693, 4.08, 3.846], [-1.923, 2.72, 3.846], [-9.616, 2.72, 3.846], [-5.77, 2.72, 3.846], [-1.923, 1.334, 5.753], [-9.623, 1.354, 5.765], [-5.776, 1.374, 5.781], [-0.005, -0.018, 5.783], [-7.694, 0.02, 5.758], [-3.856, 0.004, 5.765], [-3.832, 4.052, 7.663], [-9.602, 2.736, 7.669], [-7.709, 4.1, 7.675], [-11.546, 4.034, 7.703], [-1.938, 2.69, 7.669], [-5.778, 2.754, 7.705], [-0.025, 0.007, 9.566], [-5.785, 1.332, 9.563], [-3.922, 5.322, 9.619], [-9.702, 1.461, 9.624], [-7.694, 5.408, 9.623], [-1.929, 1.38, 9.612], [-4.706, 4.152, 11.637], [-10.478, 2.654, 11.634], [-1.387, 2.643, 11.629], [-7.162, 4.138, 11.638], [-10.734, 5.041, 11.744], [-5.006, 1.77, 11.744], [-8.057, 1.358, 11.922], [-2.243, 5.406, 11.893], [-3.272, 2.894, 13.605], [-9.043, 3.889, 13.615], [-5.662, 0.188, 13.774], [-11.43, 1.164, 13.777], [-0.507, 3.888, 13.919], [-6.287, 2.902, 13.918], [-8.56, 1.07, 14.56], [-2.777, 0.267, 14.515], [-1.404, 2.185, 16.094], [-7.156, 4.601, 16.09], [-10.21, 2.205, 16.182], [-4.412, 4.596, 16.174], [-4.278, 1.936, 16.126], [-10.086, 4.852, 16.134], [-1.169, 4.951, 16.369], [-6.898, 1.838, 16.357], [-11.46, 3.458, 18.382], [-8.579, 0.693, 18.331], [-5.683, 3.34, 18.372], [-2.835, 0.66, 18.364], [-8.57, 3.417, 18.35], [-5.699, 0.619, 18.666], [-2.812, 3.376, 18.361], [-11.466, 0.742, 18.661], [-9.913, 4.804, 20.565], [-7.205, 2.042, 20.59], [-4.22, 4.713, 20.628], [-1.503, 2.025, 20.6], [-9.908, 2.062, 20.584], [-7.204, 4.758, 20.601], [-4.226, 2.007, 20.618], [-1.498, 4.759, 20.586], [-2.845, 3.367, 22.833], [-11.428, 0.714, 22.735], [-8.552, 3.441, 22.805], [-5.745, 0.622, 22.811], [-11.443, 3.444, 22.494], [-8.596, 0.726, 23.026], [-5.712, 3.344, 22.745], [-2.814, 0.643, 22.908]]}, "structure_relaxed_in_r2scan": {"lattice_angstrom": [[0.0, 5.44, 0.0], [-11.539, 0.0, 0.0], [-1.785, 0.014, 42.948]], "species": ["Ga", "Ga", "Ga", "Ga", "Ga", "Ga", "Ga", "Ga", "Ga", "Ga", "Hf", "Ga", "Hf", "Hf", "Hf", "Ga", "Hf", "Si", "Si", "Si", "Si", "Si", "Si", "Si", "Si", "Si", "Si", "Si", "Si", "Si", "Si", "Si", "Si", "Si", "Si", "Si", "Si", "Si", "Si", "Si", "Si", "Si", "Si", "Si", "Si", "Si", "Si", "Si", "Si", "Si", "Si", "Si", "Si", "Si", "Si", "Si", "Si", "Si", "Si", "Si", "Si", "Si", "Si", "Si", "Si", "Si", "Si", "Si", "Si", "Si", "Si", "Si", "Si", "Si", "Si", "Si", "Si", "Si", "Si", "Si", "Si", "Si", "Si", "Si", "Si", "Si", "Si", "Si", "Si", "Si", "Si", "Si", "Si", "Si", "Si", "Si", "Si", "Si", "Si", "Si", "Si", "Hf", "Hf", "Hf", "Hf", "Hf", "Hf", "Ga", "Ga", "Ga", "Ga", "Ga", "Ga", "Ga", "Ga", "Ga", "Ga", "Ga", "Ga", "Hf", "Hf", "Hf", "Hf", "Ga", "Ga", "Ga", "Ga", "Ga", "Ga", "Ga", "Ga", "Ga", "Ga", "Ga", "Ga", "Hf", "Hf", "Hf", "Hf", "Ga", "Ga", "Ga", "Ga"], "cartesian_positions_angstrom": [[-10.874, 2.125, -18.188], [-5.332, 4.646, -17.987], [-2.564, 4.645, -17.952], [-11.039, 4.824, -17.972], [-2.625, 1.791, -17.956], [-8.167, 2.16, -17.97], [-5.398, 1.988, -17.854], [-8.144, 4.854, -17.914], [-0.947, 3.05, -16.472], [-10.151, 0.981, -15.948], [-3.732, 2.985, -15.666], [-4.448, 0.224, -15.579], [-9.53, 3.698, -15.671], [-1.474, 0.242, -15.487], [-7.229, 1.064, -15.537], [-6.598, 3.77, -15.423], [-0.446, 2.699, -13.794], [-5.363, 1.876, -13.716], [-11.048, 5.389, -13.591], [-2.969, 4.467, -13.598], [-9.194, 1.999, -13.653], [-8.539, 5.124, -13.594], [-2.902, 1.477, -13.508], [-5.808, 2.84, -11.613], [-11.516, 4.116, -11.548], [-7.786, 4.173, -11.556], [-2.014, 2.598, -11.495], [-3.818, 4.071, -11.452], [-9.614, 2.71, -11.453], [-5.784, 1.434, -9.691], [-3.858, 0.066, -9.621], [-7.678, 0.037, -9.623], [-0.01, 5.384, -9.576], [-9.634, 1.314, -9.594], [-1.89, 1.318, -9.564], [-5.774, 2.727, -7.718], [-3.865, 4.099, -7.715], [-7.689, 4.088, -7.712], [-9.611, 2.708, -7.69], [-1.936, 2.727, -7.684], [-11.536, 4.046, -7.659], [-1.935, 1.361, -5.768], [-9.609, 1.357, -5.765], [-5.771, 1.365, -5.784], [-0.002, 0.009, -5.767], [-7.691, -0.005, -5.775], [-3.854, -0.002, -5.774], [0.0, 4.08, -3.846], [-7.693, 4.08, -3.846], [-3.846, 4.08, -3.846], [-9.616, 2.72, -3.846], [-5.77, 2.72, -3.846], [-1.923, 2.72, -3.846], [-9.616, 1.36, -1.923], [-5.77, 1.36, -1.923], [-1.923, 1.36, -1.923], [-7.693, 0.0, -1.923], [-3.846, 0.0, -1.923], [0.0, 0.0, -1.923], [-7.693, 4.08, 0.0], [-3.846, 4.08, 0.0], [0.0, 4.08, 0.0], [-5.77, 2.72, 0.0], [-1.923, 2.72, 0.0], [-9.616, 2.72, 0.0], [-5.77, 1.36, 1.923], [-1.923, 1.36, 1.923], [-9.616, 1.36, 1.923], [-3.846, 0.0, 1.923], [0.0, 0.0, 1.923], [-7.693, 0.0, 1.923], [-3.846, 4.08, 3.846], [0.0, 4.08, 3.846], [-7.693, 4.08, 3.846], [-1.923, 2.72, 3.846], [-9.616, 2.72, 3.846], [-5.77, 2.72, 3.846], [-1.933, 1.336, 5.755], [-9.634, 1.359, 5.772], [-5.784, 1.377, 5.784], [-0.014, -0.019, 5.786], [-7.704, 0.021, 5.758], [-3.864, -0.0, 5.773], [-3.842, 4.058, 7.68], [-9.612, 2.736, 7.682], [-7.721, 4.113, 7.678], [-11.558, 4.036, 7.704], [-1.95, 2.683, 7.675], [-5.789, 2.76, 7.704], [-0.038, 0.01, 9.561], [-5.806, 1.34, 9.554], [-3.962, 5.328, 9.63], [-9.734, 1.465, 9.632], [-7.713, 5.389, 9.638], [-1.942, 1.408, 9.634], [-4.722, 4.194, 11.648], [-10.493, 2.605, 11.65], [-1.422, 2.666, 11.646], [-7.19, 4.126, 11.652], [-10.834, 4.997, 11.75], [-5.097, 1.816, 11.749], [-8.031, 1.386, 11.889], [-2.245, 5.401, 11.876], [-3.309, 2.886, 13.605], [-9.081, 3.9, 13.61], [-5.643, 0.228, 13.787], [-11.429, 1.126, 13.792], [-0.541, 3.861, 13.958], [-6.307, 2.937, 13.964], [-8.551, 1.106, 14.538], [-2.775, 0.238, 14.52], [-1.4, 2.189, 16.104], [-7.154, 4.609, 16.101], [-10.172, 2.213, 16.16], [-4.39, 4.584, 16.164], [-4.191, 1.952, 16.163], [-9.975, 4.84, 16.161], [-1.107, 4.953, 16.327], [-6.86, 1.849, 16.324], [-11.425, 3.469, 18.336], [-8.54, 0.713, 18.318], [-5.644, 3.328, 18.34], [-2.776, 0.645, 18.346], [-8.542, 3.432, 18.342], [-5.644, 0.605, 18.546], [-2.776, 3.365, 18.376], [-11.418, 0.751, 18.557], [-9.942, 4.81, 20.566], [-7.14, 2.017, 20.588], [-4.199, 4.699, 20.604], [-1.378, 2.056, 20.585], [-9.938, 2.089, 20.57], [-7.139, 4.735, 20.577], [-4.208, 1.989, 20.606], [-1.384, 4.775, 20.595], [-2.792, 3.365, 22.812], [-11.419, 0.715, 22.772], [-8.54, 3.437, 22.78], [-5.687, 0.62, 22.806], [-11.403, 3.445, 22.68], [-8.557, 0.72, 22.874], [-5.671, 3.338, 22.797], [-2.802, 0.642, 22.854]]}}, {"contact_face": "(112)", "contact_strains_percent": [5.8, 3.2], "area_angstrom2": 62.8, "formula": "Ga36Hf10Si84", "electron_barrier_eV": 0.49, "hole_barrier_eV": 0.62, "interface_energy_J_per_m2": 1.02, "k_mesh": [6, 2, 1], "largest_force_eV_per_angstrom": 0.091, "relaxation_settled": true, "thickest_mixed_layer_angstrom": 0.0, "contact_atoms": 46, "contact_atoms_over_3.6_angstrom_from_the_semiconductors": 32, "structure_from_the_learned_potential": {"lattice_angstrom": [[0.0, 5.44, 0.0], [-11.539, 0.0, 0.0], [1.994, -0.238, 40.621]], "species": ["Ga", "Ga", "Ga", "Ga", "Ga", "Ga", "Hf", "Hf", "Ga", "Ga", "Ga", "Ga", "Hf", "Hf", "Ga", "Ga", "Si", "Si", "Si", "Si", "Si", "Si", "Si", "Si", "Si", "Si", "Si", "Si", "Si", "Si", "Si", "Si", "Si", "Si", "Si", "Si", "Si", "Si", "Si", "Si", "Si", "Si", "Si", "Si", "Si", "Si", "Si", "Si", "Si", "Si", "Si", "Si", "Si", "Si", "Si", "Si", "Si", "Si", "Si", "Si", "Si", "Si", "Si", "Si", "Si", "Si", "Si", "Si", "Si", "Si", "Si", "Si", "Si", "Si", "Si", "Si", "Si", "Si", "Si", "Si", "Si", "Si", "Si", "Si", "Si", "Si", "Si", "Si", "Si", "Si", "Si", "Si", "Si", "Si", "Si", "Si", "Si", "Si", "Si", "Si", "Ga", "Ga", "Ga", "Ga", "Ga", "Ga", "Ga", "Ga", "Hf", "Ga", "Ga", "Ga", "Ga", "Hf", "Ga", "Ga", "Ga", "Ga", "Ga", "Ga", "Hf", "Hf", "Ga", "Ga", "Ga", "Ga", "Ga", "Ga", "Hf", "Hf"], "cartesian_positions_angstrom": [[-11.228, 5.291, -16.176], [-5.351, 5.259, -16.158], [-8.215, 5.342, -16.116], [-2.541, 5.257, -16.161], [-9.689, 2.83, -16.18], [-3.936, 2.372, -15.985], [-1.063, 2.608, -16.001], [-6.812, 2.595, -15.95], [-11.036, 1.348, -13.991], [-6.776, 4.58, -13.852], [-1.037, 4.524, -13.844], [-8.437, 1.386, -13.773], [-3.892, 3.954, -13.822], [-9.684, 4.076, -13.777], [-2.5, 1.303, -13.65], [-5.29, 1.317, -13.635], [-5.705, 2.741, -11.608], [-2.013, 2.707, -11.611], [-11.499, 3.958, -11.593], [-7.713, 4.045, -11.556], [-9.54, 2.572, -11.553], [-3.842, 4.18, -11.288], [-0.016, 5.396, -9.696], [-7.652, 5.437, -9.655], [-1.914, 1.38, -9.648], [-5.758, 1.411, -9.641], [-9.612, 1.281, -9.627], [-3.844, 0.092, -9.461], [-9.613, 2.72, -7.73], [-1.902, 2.731, -7.706], [-11.529, 4.093, -7.72], [-7.689, 4.092, -7.711], [-5.773, 2.74, -7.693], [-3.836, 4.08, -7.632], [-1.911, 1.366, -5.778], [-9.613, 1.371, -5.785], [-5.772, 1.363, -5.775], [0.009, 0.001, -5.778], [-7.697, 0.002, -5.774], [-3.841, 0.013, -5.738], [0.0, 4.08, -3.846], [-7.693, 4.08, -3.846], [-3.846, 4.08, -3.846], [-9.616, 2.72, -3.846], [-5.77, 2.72, -3.846], [-1.923, 2.72, -3.846], [-9.616, 1.36, -1.923], [-5.77, 1.36, -1.923], [-1.923, 1.36, -1.923], [-7.693, 0.0, -1.923], [-3.846, 0.0, -1.923], [0.0, 0.0, -1.923], [-7.693, 4.08, 0.0], [-3.846, 4.08, 0.0], [0.0, 4.08, 0.0], [-5.77, 2.72, 0.0], [-1.923, 2.72, 0.0], [-9.616, 2.72, 0.0], [-5.77, 1.36, 1.923], [-1.923, 1.36, 1.923], [-9.616, 1.36, 1.923], [-3.846, 0.0, 1.923], [0.0, 0.0, 1.923], [-7.693, 0.0, 1.923], [-3.846, 4.08, 3.846], [0.0, 4.08, 3.846], [-7.693, 4.08, 3.846], [-1.923, 2.72, 3.846], [-9.616, 2.72, 3.846], [-5.77, 2.72, 3.846], [-1.927, 1.358, 5.769], [-9.619, 1.36, 5.772], [-5.774, 1.36, 5.772], [-0.003, -0.001, 5.769], [-7.697, -0.002, 5.772], [-3.852, -0.002, 5.77], [-7.699, 4.072, 7.693], [-11.544, 4.074, 7.689], [-3.854, 4.074, 7.69], [-1.93, 2.718, 7.694], [-5.778, 2.713, 7.704], [-9.621, 2.713, 7.703], [-0.01, 5.44, 9.608], [-3.857, 5.439, 9.609], [-7.703, 5.417, 9.626], [-1.933, 1.361, 9.622], [-5.786, 1.345, 9.629], [-9.619, 1.346, 9.628], [-11.538, 4.063, 11.514], [-3.876, 4.062, 11.514], [-7.706, 4.042, 11.548], [-9.637, 2.709, 11.554], [-5.777, 2.708, 11.555], [-1.937, 2.749, 11.533], [-7.71, 0.053, 13.39], [-1.941, 1.283, 13.365], [-11.555, 5.402, 13.427], [-3.863, 5.399, 13.428], [-5.767, 1.364, 13.491], [-9.651, 1.366, 13.489], [-0.574, 4.422, 15.536], [-3.295, 4.419, 15.536], [-7.705, 4.727, 15.624], [-6.253, 2.254, 15.681], [-9.148, 2.248, 15.678], [-1.939, 1.793, 15.691], [-10.579, 3.494, 17.461], [-4.823, 3.497, 17.471], [-1.933, 3.477, 17.739], [-0.354, 0.748, 17.594], [-3.528, 0.744, 17.599], [-6.246, 0.594, 17.711], [-9.171, 0.591, 17.704], [-7.699, 3.323, 17.812], [-6.297, 2.13, 20.018], [-0.451, 2.218, 19.923], [-9.124, 2.123, 20.003], [-3.428, 2.218, 19.927], [-7.703, 5.058, 19.927], [-1.935, 5.34, 19.704], [-4.821, 4.838, 19.952], [-10.588, 4.834, 19.937], [-3.332, 3.61, 22.234], [-9.194, 3.623, 22.248], [-6.207, 3.632, 22.28], [-0.541, 3.613, 22.223], [-4.802, 1.076, 22.193], [-10.607, 1.058, 22.175], [-1.935, 0.865, 22.233], [-7.702, 0.868, 22.321]]}, "structure_relaxed_in_r2scan": {"lattice_angstrom": [[0.0, 5.44, 0.0], [-11.539, 0.0, 0.0], [2.023, -0.221, 40.629]], "species": ["Ga", "Ga", "Ga", "Ga", "Ga", "Ga", "Hf", "Hf", "Ga", "Ga", "Ga", "Ga", "Hf", "Hf", "Ga", "Ga", "Si", "Si", "Si", "Si", "Si", "Si", "Si", "Si", "Si", "Si", "Si", "Si", "Si", "Si", "Si", "Si", "Si", "Si", "Si", "Si", "Si", "Si", "Si", "Si", "Si", "Si", "Si", "Si", "Si", "Si", "Si", "Si", "Si", "Si", "Si", "Si", "Si", "Si", "Si", "Si", "Si", "Si", "Si", "Si", "Si", "Si", "Si", "Si", "Si", "Si", "Si", "Si", "Si", "Si", "Si", "Si", "Si", "Si", "Si", "Si", "Si", "Si", "Si", "Si", "Si", "Si", "Si", "Si", "Si", "Si", "Si", "Si", "Si", "Si", "Si", "Si", "Si", "Si", "Si", "Si", "Si", "Si", "Si", "Si", "Ga", "Ga", "Ga", "Ga", "Ga", "Ga", "Ga", "Ga", "Hf", "Ga", "Ga", "Ga", "Ga", "Hf", "Ga", "Ga", "Ga", "Ga", "Ga", "Ga", "Hf", "Hf", "Ga", "Ga", "Ga", "Ga", "Ga", "Ga", "Hf", "Hf"], "cartesian_positions_angstrom": [[-11.255, 5.248, -16.208], [-5.38, 5.259, -16.19], [-8.225, 5.312, -16.141], [-2.565, 5.27, -16.194], [-9.718, 2.773, -16.147], [-3.969, 2.367, -15.965], [-1.115, 2.645, -16.023], [-6.838, 2.626, -15.924], [-11.075, 1.36, -14.104], [-6.787, 4.624, -13.825], [-1.047, 4.51, -13.818], [-8.53, 1.423, -13.786], [-3.887, 3.974, -13.81], [-9.695, 4.103, -13.788], [-2.506, 1.286, -13.646], [-5.258, 1.306, -13.606], [-5.692, 2.731, -11.58], [-2.014, 2.695, -11.605], [-11.498, 3.92, -11.572], [-7.673, 4.049, -11.516], [-9.499, 2.616, -11.534], [-3.839, 4.172, -11.27], [-0.009, 5.385, -9.705], [-7.634, 5.445, -9.645], [-1.906, 1.365, -9.649], [-5.746, 1.407, -9.623], [-9.604, 1.278, -9.636], [-3.837, 0.084, -9.446], [-9.61, 2.71, -7.74], [-1.893, 2.723, -7.711], [-11.524, 4.09, -7.724], [-7.687, 4.089, -7.711], [-5.769, 2.739, -7.686], [-3.83, 4.07, -7.624], [-1.905, 1.363, -5.779], [-9.612, 1.371, -5.786], [-5.772, 1.358, -5.774], [0.014, -0.002, -5.782], [-7.698, -0.001, -5.777], [-3.836, 0.013, -5.74], [0.0, 4.08, -3.846], [-7.693, 4.08, -3.846], [-3.846, 4.08, -3.846], [-9.616, 2.72, -3.846], [-5.77, 2.72, -3.846], [-1.923, 2.72, -3.846], [-9.616, 1.36, -1.923], [-5.77, 1.36, -1.923], [-1.923, 1.36, -1.923], [-7.693, 0.0, -1.923], [-3.846, 0.0, -1.923], [0.0, 0.0, -1.923], [-7.693, 4.08, 0.0], [-3.846, 4.08, 0.0], [0.0, 4.08, 0.0], [-5.77, 2.72, 0.0], [-1.923, 2.72, 0.0], [-9.616, 2.72, 0.0], [-5.77, 1.36, 1.923], [-1.923, 1.36, 1.923], [-9.616, 1.36, 1.923], [-3.846, 0.0, 1.923], [0.0, 0.0, 1.923], [-7.693, 0.0, 1.923], [-3.846, 4.08, 3.846], [0.0, 4.08, 3.846], [-7.693, 4.08, 3.846], [-1.923, 2.72, 3.846], [-9.616, 2.72, 3.846], [-5.77, 2.72, 3.846], [-1.926, 1.357, 5.771], [-9.618, 1.359, 5.774], [-5.773, 1.36, 5.774], [-0.001, -0.002, 5.77], [-7.696, -0.002, 5.772], [-3.851, -0.003, 5.77], [-7.698, 4.072, 7.694], [-11.542, 4.077, 7.693], [-3.853, 4.077, 7.693], [-1.928, 2.72, 7.692], [-5.777, 2.713, 7.706], [-9.619, 2.713, 7.706], [-0.007, 5.445, 9.609], [-3.855, 5.445, 9.609], [-7.7, 5.414, 9.627], [-1.931, 1.366, 9.62], [-5.786, 1.346, 9.632], [-9.615, 1.346, 9.632], [-11.528, 4.07, 11.511], [-3.877, 4.07, 11.511], [-7.702, 4.039, 11.546], [-9.635, 2.703, 11.56], [-5.77, 2.703, 11.56], [-1.933, 2.76, 11.525], [-7.703, 0.055, 13.388], [-1.935, 1.287, 13.341], [-11.549, 5.4, 13.429], [-3.86, 5.398, 13.43], [-5.756, 1.373, 13.505], [-9.65, 1.372, 13.506], [-0.578, 4.435, 15.54], [-3.296, 4.433, 15.542], [-7.693, 4.696, 15.613], [-6.238, 2.297, 15.685], [-9.167, 2.302, 15.682], [-1.934, 1.872, 15.651], [-10.577, 3.602, 17.434], [-4.832, 3.595, 17.451], [-1.94, 3.481, 17.744], [-0.408, 0.756, 17.597], [-3.475, 0.752, 17.601], [-6.291, 0.606, 17.72], [-9.118, 0.605, 17.711], [-7.704, 3.295, 17.827], [-6.261, 2.125, 20.03], [-0.433, 2.214, 19.94], [-9.16, 2.112, 20.012], [-3.45, 2.211, 19.945], [-7.703, 4.967, 19.993], [-1.938, 5.266, 19.749], [-4.83, 4.821, 19.919], [-10.586, 4.81, 19.901], [-3.308, 3.614, 22.227], [-9.168, 3.619, 22.234], [-6.206, 3.629, 22.279], [-0.565, 3.616, 22.217], [-4.801, 1.036, 22.224], [-10.609, 0.987, 22.203], [-1.938, 0.902, 22.222], [-7.701, 0.897, 22.325]]}}, {"contact_face": "(112)", "contact_strains_percent": [1.9, -4.8], "area_angstrom2": 83.7, "formula": "Ga54Hf18Si104", "electron_barrier_eV": 0.58, "hole_barrier_eV": 0.54, "interface_energy_J_per_m2": 1.18, "k_mesh": [4, 4, 1], "largest_force_eV_per_angstrom": 0.088, "relaxation_settled": true, "thickest_mixed_layer_angstrom": 0.0, "contact_atoms": 72, "contact_atoms_over_3.6_angstrom_from_the_semiconductors": 48, "structure_from_the_learned_potential": {"lattice_angstrom": [[-7.693, 0.0, 0.0], [-3.846, -10.879, 0.0], [1.01, -2.682, 39.464]], "species": ["Ga", "Ga", "Ga", "Ga", "Ga", "Ga", "Ga", "Hf", "Ga", "Ga", "Hf", "Hf", "Ga", "Ga", "Ga", "Ga", "Hf", "Hf", "Hf", "Ga", "Ga", "Ga", "Ga", "Ga", "Si", "Si", "Si", "Si", "Si", "Si", "Si", "Si", "Si", "Si", "Si", "Si", "Si", "Si", "Si", "Si", "Si", "Si", "Si", "Si", "Si", "Si", "Si", "Si", "Si", "Si", "Si", "Si", "Si", "Si", "Si", "Si", "Si", "Si", "Si", "Si", "Si", "Si", "Si", "Si", "Si", "Si", "Si", "Si", "Si", "Si", "Si", "Si", "Si", "Si", "Si", "Si", "Si", "Si", "Si", "Si", "Si", "Si", "Si", "Si", "Si", "Si", "Si", "Si", "Si", "Si", "Si", "Si", "Si", "Si", "Si", "Si", "Si", "Si", "Si", "Si", "Si", "Si", "Si", "Si", "Si", "Si", "Si", "Si", "Si", "Si", "Si", "Si", "Si", "Si", "Si", "Si", "Si", "Si", "Si", "Si", "Si", "Si", "Si", "Si", "Si", "Si", "Si", "Si", "Ga", "Ga", "Ga", "Ga", "Ga", "Hf", "Hf", "Hf", "Ga", "Ga", "Ga", "Ga", "Hf", "Hf", "Ga", "Ga", "Hf", "Ga", "Ga", "Ga", "Ga", "Ga", "Ga", "Ga", "Ga", "Ga", "Ga", "Hf", "Hf", "Hf", "Ga", "Ga", "Ga", "Ga", "Ga", "Ga", "Ga", "Ga", "Ga", "Hf", "Hf", "Hf", "Ga", "Ga", "Ga", "Ga", "Ga", "Ga"], "cartesian_positions_angstrom": [[-8.731, -6.52, -16.314], [-6.847, -4.678, -16.331], [-7.984, -1.818, -16.345], [-2.991, -8.35, -16.29], [-7.808, -9.262, -16.234], [-4.04, -5.564, -16.244], [-4.909, -2.891, -16.193], [-2.091, -3.768, -16.245], [-4.95, -10.083, -16.095], [-3.078, -1.065, -16.09], [-5.952, -7.401, -16.109], [-5.924, -0.147, -16.068], [-2.097, -5.728, -14.12], [-7.848, -3.804, -14.083], [-3.989, -7.425, -14.028], [-6.083, -2.026, -14.007], [-8.835, -8.298, -13.963], [-1.211, -1.157, -13.861], [-4.986, -4.691, -13.839], [-4.013, -0.088, -13.743], [-5.925, -9.26, -13.711], [-7.133, -6.244, -13.62], [-2.703, -3.395, -13.428], [-10.841, -10.099, -13.35], [-5.397, -2.795, -11.668], [-4.155, -6.677, -11.576], [-3.644, -1.205, -11.54], [-7.335, -1.294, -11.543], [-9.981, -8.22, -11.501], [-7.869, -7.078, -11.442], [-5.879, -8.274, -11.43], [-1.687, -2.509, -11.414], [-7.715, -5.456, -9.711], [-5.773, -4.068, -9.69], [-3.86, -5.388, -9.643], [-1.898, -4.053, -9.652], [-7.692, -10.813, -9.591], [-7.628, -0.045, -9.56], [-9.64, -9.491, -9.554], [-5.717, -9.595, -9.546], [-7.666, -6.777, -7.727], [-5.785, -2.75, -7.716], [-3.824, -6.759, -7.706], [-3.868, -1.372, -7.718], [-1.932, -2.725, -7.694], [-5.734, -8.142, -7.695], [-9.602, -8.117, -7.666], [-7.69, -1.392, -7.655], [-9.608, -9.514, -5.768], [-5.769, -9.512, -5.772], [-5.764, -4.083, -5.771], [-1.921, -4.084, -5.768], [-7.685, -5.438, -5.778], [-3.844, -5.432, -5.762], [-3.846, -0.007, -5.782], [0.002, 0.008, -5.762], [-7.693, -6.8, -3.846], [-3.846, -6.8, -3.846], [-3.846, -1.36, -3.846], [-7.693, -1.36, -3.846], [-5.77, -2.72, -3.846], [-1.923, -2.72, -3.846], [-5.77, -8.159, -3.846], [-9.616, -8.159, -3.846], [-5.77, -4.08, -1.923], [-1.923, -4.08, -1.923], [-5.77, -9.519, -1.923], [-9.616, -9.519, -1.923], [-3.846, 0.0, -1.923], [0.0, 0.0, -1.923], [-3.846, -5.44, -1.923], [-7.693, -5.44, -1.923], [-3.846, -1.36, 0.0], [-7.693, -1.36, 0.0], [-3.846, -6.8, 0.0], [-7.693, -6.8, 0.0], [-5.77, -8.159, 0.0], [-9.616, -8.159, 0.0], [-1.923, -2.72, 0.0], [-5.77, -2.72, 0.0], [-5.77, -9.519, 1.923], [-9.616, -9.519, 1.923], [-1.923, -4.08, 1.923], [-5.77, -4.08, 1.923], [-3.846, -5.44, 1.923], [-7.693, -5.44, 1.923], [0.0, 0.0, 1.923], [-3.846, 0.0, 1.923], [-3.846, -6.8, 3.846], [-7.693, -6.8, 3.846], [-7.693, -1.36, 3.846], [-3.846, -1.36, 3.846], [-1.923, -2.72, 3.846], [-5.77, -2.72, 3.846], [-9.616, -8.159, 3.846], [-5.77, -8.159, 3.846], [-1.924, -4.072, 5.783], [-5.772, -4.088, 5.762], [-9.625, -9.519, 5.78], [-5.773, -9.526, 5.762], [-0.006, 0.004, 5.772], [-3.851, 0.006, 5.766], [-7.702, -5.446, 5.768], [-3.847, -5.446, 5.773], [-7.708, -6.842, 7.666], [-5.773, -2.688, 7.654], [-3.883, -6.817, 7.695], [-3.839, -1.354, 7.69], [-1.903, -2.708, 7.719], [-7.678, -1.332, 7.715], [-5.792, -8.199, 7.705], [-9.644, -8.181, 7.73], [-7.67, -5.468, 9.553], [-3.9, -5.366, 9.546], [-5.835, -4.036, 9.559], [-1.927, -4.146, 9.594], [-3.874, -0.024, 9.645], [-5.756, -9.575, 9.637], [-7.69, -0.013, 9.689], [-9.596, -9.502, 9.714], [-4.089, -1.569, 11.405], [-9.444, -7.881, 11.446], [-3.742, -6.687, 11.432], [-7.331, -6.743, 11.496], [-6.126, -2.794, 11.545], [-2.13, -2.87, 11.539], [-5.464, -8.286, 11.567], [-8.064, -1.288, 11.668], [-6.446, -4.862, 13.353], [-3.07, -0.662, 13.41], [-10.177, -8.7, 13.635], [-3.675, -5.694, 13.706], [-1.737, -3.995, 13.734], [-4.625, -10.265, 13.838], [-4.54, -2.915, 13.849], [-8.462, -6.65, 13.963], [-7.365, -2.047, 14.006], [-5.606, -7.527, 14.018], [-5.608, -0.264, 14.067], [-7.506, -9.213, 14.113], [-7.526, -3.925, 16.065], [-3.653, -7.546, 16.107], [-2.676, -3.012, 16.074], [-4.652, -4.869, 16.087], [-3.666, -0.302, 16.234], [-0.847, -1.184, 16.191], [-5.558, -9.391, 16.243], [-9.47, -5.705, 16.249], [-6.608, -6.604, 16.282], [-5.454, -2.262, 16.344], [-10.449, -10.278, 16.323], [-8.568, -8.436, 16.309], [-3.781, -9.289, 18.56], [-7.649, -5.635, 18.54], [-3.75, -2.052, 18.557], [-2.836, -4.754, 18.554], [-6.667, -1.149, 18.577], [-6.658, -8.395, 18.567], [-8.574, -10.226, 18.574], [-4.739, -6.581, 18.513], [-8.611, -2.932, 18.479], [-9.561, -7.462, 18.582], [-5.691, -3.87, 18.59], [-1.834, -0.236, 18.577], [-2.915, -6.518, 20.88], [-6.753, -2.884, 20.87], [-6.726, -10.174, 20.877], [-1.914, -1.998, 20.905], [-9.631, -9.237, 20.892], [-5.775, -5.604, 20.883], [-7.703, -7.419, 20.892], [-3.825, -3.825, 20.984], [-7.692, -0.181, 20.954], [-8.693, -4.702, 20.896], [-4.791, -1.121, 20.916], [-4.812, -8.347, 20.893]]}, "structure_relaxed_in_r2scan": {"lattice_angstrom": [[-7.693, 0.0, 0.0], [-3.846, -10.879, 0.0], [1.008, -2.741, 39.47]], "species": ["Ga", "Ga", "Ga", "Ga", "Ga", "Ga", "Ga", "Hf", "Ga", "Ga", "Hf", "Hf", "Ga", "Ga", "Ga", "Ga", "Hf", "Hf", "Hf", "Ga", "Ga", "Ga", "Ga", "Ga", "Si", "Si", "Si", "Si", "Si", "Si", "Si", "Si", "Si", "Si", "Si", "Si", "Si", "Si", "Si", "Si", "Si", "Si", "Si", "Si", "Si", "Si", "Si", "Si", "Si", "Si", "Si", "Si", "Si", "Si", "Si", "Si", "Si", "Si", "Si", "Si", "Si", "Si", "Si", "Si", "Si", "Si", "Si", "Si", "Si", "Si", "Si", "Si", "Si", "Si", "Si", "Si", "Si", "Si", "Si", "Si", "Si", "Si", "Si", "Si", "Si", "Si", "Si", "Si", "Si", "Si", "Si", "Si", "Si", "Si", "Si", "Si", "Si", "Si", "Si", "Si", "Si", "Si", "Si", "Si", "Si", "Si", "Si", "Si", "Si", "Si", "Si", "Si", "Si", "Si", "Si", "Si", "Si", "Si", "Si", "Si", "Si", "Si", "Si", "Si", "Si", "Si", "Si", "Si", "Ga", "Ga", "Ga", "Ga", "Ga", "Hf", "Hf", "Hf", "Ga", "Ga", "Ga", "Ga", "Hf", "Hf", "Ga", "Ga", "Hf", "Ga", "Ga", "Ga", "Ga", "Ga", "Ga", "Ga", "Ga", "Ga", "Ga", "Hf", "Hf", "Hf", "Ga", "Ga", "Ga", "Ga", "Ga", "Ga", "Ga", "Ga", "Ga", "Hf", "Hf", "Hf", "Ga", "Ga", "Ga", "Ga", "Ga", "Ga"], "cartesian_positions_angstrom": [[-8.735, -6.491, -16.296], [-6.875, -4.651, -16.338], [-7.911, -1.888, -16.307], [-2.987, -8.356, -16.298], [-7.804, -9.246, -16.227], [-3.985, -5.597, -16.23], [-4.895, -2.926, -16.234], [-2.081, -3.758, -16.23], [-4.922, -10.1, -16.154], [-3.051, -1.068, -16.158], [-5.955, -7.382, -16.079], [-5.919, -0.145, -16.02], [-2.093, -5.705, -14.077], [-7.854, -3.83, -14.065], [-3.974, -7.417, -14.07], [-6.099, -2.065, -14.05], [-8.824, -8.294, -13.926], [-1.218, -1.154, -13.843], [-4.988, -4.7, -13.865], [-4.022, -0.122, -13.804], [-5.907, -9.238, -13.762], [-7.148, -6.228, -13.588], [-2.728, -3.376, -13.446], [-10.827, -10.105, -13.336], [-5.398, -2.787, -11.684], [-4.207, -6.685, -11.597], [-3.669, -1.174, -11.555], [-7.329, -1.26, -11.549], [-10.03, -8.242, -11.475], [-7.895, -7.127, -11.405], [-5.906, -8.314, -11.422], [-1.694, -2.478, -11.413], [-7.729, -5.454, -9.73], [-5.791, -4.064, -9.7], [-3.883, -5.397, -9.655], [-1.917, -4.054, -9.668], [-7.701, -10.807, -9.584], [-7.618, -0.067, -9.539], [-9.651, -9.485, -9.529], [-5.706, -9.615, -9.534], [-7.669, -6.769, -7.738], [-5.793, -2.76, -7.715], [-3.829, -6.753, -7.709], [-3.879, -1.379, -7.722], [-1.942, -2.736, -7.7], [-5.737, -8.137, -7.704], [-9.603, -8.108, -7.656], [-7.698, -1.407, -7.644], [-9.612, -9.514, -5.766], [-5.774, -9.508, -5.779], [-5.766, -4.086, -5.77], [-1.924, -4.085, -5.77], [-7.684, -5.44, -5.783], [-3.845, -5.435, -5.763], [-3.849, -0.01, -5.789], [-0.004, 0.006, -5.764], [-7.693, -6.8, -3.846], [-3.846, -6.8, -3.846], [-3.846, -1.36, -3.846], [-7.693, -1.36, -3.846], [-5.77, -2.72, -3.846], [-1.923, -2.72, -3.846], [-5.77, -8.159, -3.846], [-9.616, -8.159, -3.846], [-5.77, -4.08, -1.923], [-1.923, -4.08, -1.923], [-5.77, -9.519, -1.923], [-9.616, -9.519, -1.923], [-3.846, 0.0, -1.923], [0.0, 0.0, -1.923], [-3.846, -5.44, -1.923], [-7.693, -5.44, -1.923], [-3.846, -1.36, 0.0], [-7.693, -1.36, 0.0], [-3.846, -6.8, 0.0], [-7.693, -6.8, 0.0], [-5.77, -8.159, 0.0], [-9.616, -8.159, 0.0], [-1.923, -2.72, 0.0], [-5.77, -2.72, 0.0], [-5.77, -9.519, 1.923], [-9.616, -9.519, 1.923], [-1.923, -4.08, 1.923], [-5.77, -4.08, 1.923], [-3.846, -5.44, 1.923], [-7.693, -5.44, 1.923], [0.0, 0.0, 1.923], [-3.846, 0.0, 1.923], [-3.846, -6.8, 3.846], [-7.693, -6.8, 3.846], [-7.693, -1.36, 3.846], [-3.846, -1.36, 3.846], [-1.923, -2.72, 3.846], [-5.77, -2.72, 3.846], [-9.616, -8.159, 3.846], [-5.77, -8.159, 3.846], [-1.92, -4.067, 5.79], [-5.765, -4.084, 5.765], [-9.625, -9.516, 5.785], [-5.771, -9.522, 5.764], [-0.004, 0.008, 5.769], [-3.846, 0.008, 5.769], [-7.696, -5.444, 5.765], [-3.841, -5.448, 5.778], [-7.706, -6.846, 7.657], [-5.764, -2.669, 7.644], [-3.879, -6.817, 7.704], [-3.827, -1.338, 7.699], [-1.89, -2.696, 7.723], [-7.669, -1.316, 7.716], [-5.786, -8.201, 7.708], [-9.64, -8.186, 7.739], [-7.658, -5.467, 9.53], [-3.909, -5.338, 9.534], [-5.844, -4.007, 9.54], [-1.916, -4.145, 9.586], [-3.85, -0.018, 9.666], [-5.73, -9.556, 9.655], [-7.669, -0.01, 9.7], [-9.578, -9.499, 9.731], [-4.075, -1.592, 11.41], [-9.41, -7.825, 11.404], [-3.706, -6.638, 11.422], [-7.276, -6.71, 11.473], [-6.129, -2.813, 11.551], [-2.101, -2.896, 11.557], [-5.407, -8.265, 11.594], [-8.063, -1.286, 11.685], [-6.467, -4.844, 13.341], [-3.037, -0.685, 13.437], [-10.155, -8.715, 13.592], [-3.697, -5.708, 13.758], [-1.738, -3.947, 13.801], [-4.62, -10.248, 13.864], [-4.54, -2.909, 13.842], [-8.476, -6.65, 13.925], [-7.351, -2.003, 14.043], [-5.629, -7.529, 14.07], [-5.602, -0.236, 14.063], [-7.515, -9.236, 14.074], [-7.535, -3.912, 16.022], [-3.652, -7.556, 16.081], [-2.705, -2.993, 16.151], [-4.681, -4.838, 16.148], [-3.679, -0.301, 16.224], [-0.86, -1.136, 16.231], [-5.613, -9.348, 16.231], [-9.49, -5.697, 16.229], [-6.618, -6.582, 16.294], [-5.538, -2.175, 16.308], [-10.423, -10.287, 16.335], [-8.561, -8.449, 16.294], [-3.798, -9.291, 18.557], [-7.652, -5.653, 18.553], [-3.752, -2.072, 18.543], [-2.843, -4.763, 18.562], [-6.674, -1.154, 18.6], [-6.655, -8.406, 18.579], [-8.566, -10.24, 18.587], [-4.735, -6.595, 18.492], [-8.598, -2.96, 18.471], [-9.552, -7.487, 18.575], [-5.693, -3.874, 18.574], [-1.846, -0.239, 18.605], [-2.901, -6.551, 20.861], [-6.748, -2.915, 20.894], [-6.734, -10.183, 20.891], [-1.905, -2.028, 20.905], [-9.631, -9.265, 20.887], [-5.768, -5.637, 20.868], [-7.72, -7.432, 20.879], [-3.845, -3.829, 20.996], [-7.712, -0.19, 20.973], [-8.685, -4.719, 20.922], [-4.788, -1.137, 20.914], [-4.795, -8.377, 20.91]]}}], "notes_on_the_results": {"notes": ["at electron barriers under 0.11 eV the Fermi level is inside r²SCAN's own conduction band, whose electrons may hold the barrier up", "the search could add or remove atoms at the chemical potentials given, as if from a reservoir, and the interface energy includes what that gained; had the two crystals been their only source, with pure elements left over, the same cells would give 1.21 J/m², or less if those elements reacted in turn"]}, "run_times": ["structure search with the learned potential PET-MAD, 8 runs (130 to 188 atoms): 519 to 991 s each on 16 vCPUs (AMD EPYC).", "r²SCAN relaxation in our DFT code, 4 runs (130 to 176 atoms): 140 to 327 s each on 16 vCPUs (AMD EPYC, Intel Xeon).", "r²SCAN single point in our DFT code (176 atoms): 1,364 s on 16 vCPUs (Intel Xeon).", "r²SCAN single point in our DFT code, 3 runs (130 to 176 atoms): 93 to 382 s each on 16 vCPUs (AMD EPYC, Intel Xeon)."]}